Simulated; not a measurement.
{"formula": "Re3Te4Br", "space_group": "P-1", "property": "electric field gradients and quadrupole couplings", "method": {"name": "r²SCAN+rVV10", "program": "dft", "known_error": "In our tests on 74 crystals, 83 quadrupole couplings of various elements lay typically 10% from the measured ones, and within 25% four times in five, though small ones can be far off."}, "notes": ["The gradients are for atoms at rest. Vzz is the tensor's principal value of largest size. A coupling is the size of eQVzz/h, for the isotope's tabulated quadrupole moment Q (Stone, IAEA, INDC(NDS)-0833, 2021). A site's number counts its element's sites in the structure's order. The gradients are calculated with harder PAW data than usual, which can change the gradients at elements other than Re by about a tenth.", "Spin–orbit coupling is left out, which can move the gradients at and beside Re and Te. In our tests it moved some heavy elements' by next to nothing, and Bi's in Bi₂Se₃ by over half.", "The remaining notes are on the crystal's structure and ground state.", "Without spin–orbit coupling, a narrow gap in r²SCAN+rVV10 of a compound of Sb, Te, Hg or Tl can be too wide as well as too narrow.", "With spin–orbit coupling a gap in r²SCAN+rVV10 is usually too narrow, so it needn't be nearer the real one than the gap without."], "caution": "Some of these results are doubtful; see the notes after them.", "values": {"sites": {"Re1": {"Vzz_1e21_V_per_m2": -12.6, "asymmetry": 0.74, "Vzz_axis": "towards a neighbouring Te", "isotope": "187Re", "quadrupole_coupling_size_MHz": 590, "highest_NQR_line_MHz": 163}, "Re2": {"Vzz_1e21_V_per_m2": -5.69, "asymmetry": 0.38, "Vzz_axis": "at 23° to its shortest bond (to Br)", "isotope": "187Re", "quadrupole_coupling_size_MHz": 267, "highest_NQR_line_MHz": 77.9}, "Re3": {"Vzz_1e21_V_per_m2": 7.98, "asymmetry": 0.64, "Vzz_axis": "at 78° to its shortest bond (to Re)", "isotope": "187Re", "quadrupole_coupling_size_MHz": 375, "highest_NQR_line_MHz": 105}, "Te1": {"Vzz_1e21_V_per_m2": -9.04, "asymmetry": 0.93}, "Te2": {"Vzz_1e21_V_per_m2": -6.72, "asymmetry": 0.8}, "Te3": {"Vzz_1e21_V_per_m2": -14.1, "asymmetry": 0.8}, "Te4": {"Vzz_1e21_V_per_m2": -16.2, "asymmetry": 0.75}, "Br": {"Vzz_1e21_V_per_m2": 39.8, "asymmetry": 0.02, "isotope": "79Br", "quadrupole_coupling_size_MHz": 297, "highest_NQR_line_MHz": 149}}}, "structure": {"cell": {"a": 7.015, "b": 7.045, "c": 9.316, "alpha": 77.57, "beta": 70.42, "gamma": 85.89}, "sites": [["Re", "2i", 0.1064, 0.2566, 0.4653], ["Re", "2i", 0.1536, 0.6218, 0.2935], ["Re", "2i", 0.212, 0.538, 0.5702], ["Te", "2i", 0.0535, 0.3324, 0.1832], ["Te", "2i", 0.1714, 0.1729, 0.7424], ["Te", "2i", 0.2824, 0.9028, 0.3976], ["Te", "2i", 0.4827, 0.4072, 0.3124], ["Br", "2i", 0.3566, 0.7872, 0.0169]], "relaxed_in": "r²SCAN+rVV10", "starting_structure": "a guess, made by putting other elements into another crystal's structure, and relaxing or resizing it with learned potentials"}, "ground_state": {"method": "r²SCAN+rVV10", "program": "dft", "energy_above_hull_meV_per_atom": 0, "magnetic_order": "none"}, "notes_on_the_results": {"notes": ["By Löwdin's projections, Re1's d orbitals hold 6.05 electrons, and dxy + dx²−y² − (dxz + dyz)/2 − dz² is −0.09, with z along the axis of Vzz; Re2's d orbitals hold 5.96 electrons, and dxy + dx²−y² − (dxz + dyz)/2 − dz² is +0.11, with z along the axis of Vzz; Re3's d orbitals hold 6.05 electrons, and dxy + dx²−y² − (dxz + dyz)/2 − dz² is +0.04, with z along the axis of Vzz. These counts move charge from anions to cations, so they compare only between sites with like neighbours, and to about 0.03 electron. A positive imbalance makes Vzz more positive, but uneven p orbitals, which aren't counted, often outweigh it.", "Where the asymmetry is near 1, Vzz's sign and axis say little."]}, "run_times": {"this_property": ["r²SCAN+rVV10 single point with electric field gradients (16 atoms, 112 k-points, 800 eV cutoff): 2.6 min on 16 vCPUs (Intel Xeon).", "r²SCAN+rVV10 single point (16 atoms, 112 k-points): 58 s on 16 vCPUs (Intel Xeon).", "Together these used 58 vCPU-minutes."]}}